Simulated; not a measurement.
{"formula": "Mg3Sb2", "space_group": "P-3m1", "property": "relaxed structure and ground state", "method": {"name": "r²SCAN0", "program": "dft", "in_general": "The crystal is relaxed with density functional theory in a plane-wave PAW code, using r²SCAN0, a hybrid of r²SCAN with a quarter of exact exchange, with spin. DFT starts from a learned potential's guess (PET-MAD or PET-OMat) where that lies near the starting structure, and from the starting structure too where the guess goes far. A few collinear magnetic orders are tried wherever a moment survives, and the relaxation keeps the starting symmetry unless such an order lowers it. All this is at 0 K, for perfectly ordered crystals, without zero-point energy, spin–orbit coupling, a Hubbard U or long-range dispersion forces. Here r²SCAN relaxes each crystal first and searches its magnetic orders. r²SCAN0 then relaxes it again on a coarser k-mesh, and its energy is corrected to the usual mesh by the change that r²SCAN shows between the two. In HSE06, where we tested it, that leaves an error of about 2 meV per atom in an insulator, and up to 20 in a metal. Where both functionals give a crystal no moments and a gap of over 0.15 eV, and r²SCAN shows that the coarser mesh displaces its structure, that is corrected in the same way."}, "values": {"volume_Å3_per_atom": 25.89, "density_g_per_cm3": 4.06, "formation_energy_eV_per_atom": -0.576, "band_gap_eV": 1.48, "least_direct_gap_eV": 2.75, "magnetic_order": "none"}, "structure": {"cell": {"a": 4.556, "c": 7.201}, "sites": [["Mg", "1a", 0, 0, 0], ["Mg", "2d", "1/3", "2/3", 0.3651], ["Sb", "2d", "1/3", "2/3", 0.7707]], "relaxed_in": "r²SCAN0", "starting_structure": "a measured one from the Crystallography Open Database", "before_relaxation": {"space_group": "P-3m1", "cell": {"a": 4.573, "c": 7.229}, "sites": [["Mg", "1a", 0, 0, 0], ["Mg", "2d", "1/3", "2/3", 0.37], ["Sb", "2d", "1/3", "2/3", 0.765]]}}, "measured": ["Measured at an unlisted temperature: a = 4.573 Å and c = 7.229 Å (Zeitschrift für Physikalische Chemie, Abteilung B: Chemie der Elementarprozesse, Aufbau der Materie 21, 138, 1933; COD 1539534). Cells that old were often given in kX units, and so may be 0.2% too short. The relaxed volume is 1.1% smaller. In the measured cell, the relaxed fractional coordinates put every atom within 0.05 Å of its measured place."], "notes_on_the_results": {"notes": ["Relaxed Mg₃Sb₂: space group P-3m1, 5 atoms in the primitive cell, 25.89 Å³ per atom, 4.06 g/cm³", "Neighbours: Mg1 has 6 Sb at 3.11 Å and 6 Mg at 3.72 Å. Mg2 has 4 Sb (3 at 2.81 and 1 at 2.92 Å) and 6 Mg (3 at 3.27 and 3 at 3.72 Å). Sb has 7 Mg (3 at 2.81, 1 at 2.92 and 3 at 3.11 Å).", "Formation energy: −0.576 eV per atom, from hcp Mg (space group P6_3/mmc) and rhombohedral Sb (space group R-3m).", "Magnetism: no moments.", "r²SCAN had relaxed the crystal to 26.18 Å³ per atom.", "Band gap (r²SCAN0): 1.48 eV, indirect, from Γ to K. The least direct gap is 2.75 eV, at Γ. On this structure r²SCAN's gap is 0.59 eV, and its least direct gap is 1.78 eV."]}, "run_times": {"this_calculation": ["r²SCAN single point, 4 runs (5 atoms): from 2 s (75 k-points) to 8 s (100 k-points, spin-polarised) on 4 vCPUs (AMD EPYC), summing to 16 s.", "r²SCAN relaxation (5 atoms, 196 k-points, 5 steps): 11 s on 4 vCPUs (AMD EPYC).", "r²SCAN0 relaxation (5 atoms, 75 k-points, 4 steps): 50 s on 16 vCPUs (AMD EPYC).", "r²SCAN single point with band energies, 3 runs (5 atoms, 240 k-points): from 3 s (bands at 31 k-points) to 11 s (bands at 118 k-points) on 4 vCPUs, summing to 19 s.", "r²SCAN0 single point (5 atoms, 144 k-points): 10 s on 16 vCPUs (AMD EPYC).", "r²SCAN0 single point with band energies (5 atoms, 144 k-points, bands at 2 k-points): 16 s on 16 vCPUs (AMD EPYC).", "Together these used 23 vCPU-minutes."]}}